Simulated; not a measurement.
{"material": "amorphous Cu₅₉N₂₅P₁₆", "family": "amorphous metals", "design": {"base": "Cu", "second": "N", "second_percent": 25, "third": "P", "third_percent": 16, "fourth": null, "fourth_percent": 0}, "nominal_atomic_percent": {"Cu": 59.0, "N": 25.0, "P": 16.0}, "method": "One cell of this glass, which learned potentials quenched from the melt and DFT then relaxed. One cell's values scatter about the glass's. Where there is nitrogen, springs keep its atoms from pairing while a cell is hot, so a real melt might lose that nitrogen as gas. So fast a quench leaves more disorder than a real glass has, and the composition may really crystallise or unmix. VASP then calculated the cells in r²SCAN at one k-point, without spin. A cell counts as relaxed if no force is over 0.15 eV/Å. For the moduli, our DFT code relaxed the atoms of this cell further, to a tolerance of 0.01 eV/Å, in r²SCAN at one k-point, at VASP's volume and with spin treated as in VASP. No atom moved by more than 0.09 Å. Our DFT code then relaxed the atoms again under each of six strains, at ±1%. A cell gives no moduli if an atom then moves by over 0.15 Å. One k-point is coarse for a metal, so a finer mesh could move the moduli either way. The moduli are Voigt's averages, an upper bound. Neighbours are counted within the mean of their solid-angle shells (but within 0.4 Å of the sum of their covalent radii for a pair with N, or of B or P with B, Si, P or Ge), and their means are over the atoms. The mean bond length averages each kind of bond's median. The formation energy is from the elements' crystals and molecules, whose runs had their own cutoff and k-meshes, with no correction.", "check_against_measurements": {"summary": "Against measurements on amorphous metals, this method's mean error, and its root-mean-square error in a change, were: density 3% high and 9% (31 cases); Young's modulus 9% low and 17% (58 cases, and 2 with no value). Over amorphous materials of all sorts, they were 1% high and 2% for 50 bond lengths, and 1% high and 13% for 53 coordination numbers. No formation energy or thermal conductivity was compared. Magnetisations were compared almost only for alloys rich in Fe, Co and Ni. The spins start parallel, so a dilute alloy can keep a moment here and really be no ferromagnet, as Co₄₅Y₅₅ did, with 0.12 T. Moduli for which DFT relaxed the atoms under strain, as here, weren't compared with measurements. In those that were, a learned potential proposed how the atoms shift, which relaxes them less fully, and so gives stiffer values. So this record's method is probably further below measured moduli, on average, than that comparison shows.", "properties": {"density": {"bar": "missed, with an error in a change of 9%, against a bar of 5.5% and 80% for predicting no change", "least_change_taken_as_resolved": "10%"}, "Young's modulus": {"bar": "unchecked", "least_change_taken_as_resolved": "22%"}}}, "atoms_in_the_cell": {"Cu": 59, "N": 25, "P": 16}, "density_g_per_cm3": 6.303, "youngs_modulus_gpa": 70.512, "mean_coordination": 8.58, "mean_bond_length_angstrom": 2.464, "formation_energy_ev_per_atom": 0.073, "bulk_modulus_gpa": 102.424, "shear_modulus_gpa": 25.451, "failures": [], "structure_from_the_learned_potential": {"cubic_cell_side_angstrom": 10.7, "positions_angstrom": {"Cu": [[9.955, 10.195, 10.023], [3.517, 10.436, 7.035], [5.696, 7.318, 0.926], [5.823, 8.082, 3.378], [1.951, 8.549, 6.13], [10.014, 1.795, 0.257], [9.052, 3.561, 9.543], [0.943, 0.863, 3.398], [6.121, 3.417, 2.442], [3.965, 3.939, 5.729], [10.648, 4.529, 3.069], [9.638, 10.474, 2.019], [7.817, 0.269, 0.322], [3.097, 4.196, 9.562], [2.037, 3.205, 3.215], [8.116, 2.993, 4.313], [4.04, 4.929, 3.413], [5.284, 10.521, 4.001], [4.963, 1.746, 6.715], [6.097, 9.91, 1.654], [0.956, 0.302, 6.022], [9.973, 9.554, 7.107], [8.661, 6.088, 0.517], [1.711, 1.954, 1.264], [9.328, 7.614, 2.972], [1.989, 5.132, 4.987], [6.916, 3.321, 6.324], [7.256, 1.173, 2.818], [9.387, 0.641, 4.417], [1.543, 10.114, 0.507], [9.038, 1.331, 6.871], [2.814, 1.89, 5.266], [7.823, 2.699, 0.874], [1.4, 7.5, 2.726], [1.447, 4.602, 1.03], [5.427, 8.731, 7.09], [6.433, 4.918, 4.334], [5.622, 1.491, 0.924], [3.156, 6.268, 7.934], [8.508, 7.598, 6.361], [7.06, 0.012, 7.845], [6.562, 2.08, 9.336], [5.818, 4.045, 0.119], [3.497, 1.279, 2.844], [9.658, 7.88, 9.085], [3.855, 3.234, 1.503], [3.655, 9.688, 1.89], [0.068, 2.713, 4.808], [7.779, 9.589, 3.558], [0.173, 9.365, 4.455], [3.747, 1.663, 10.171], [7.039, 0.949, 5.342], [2.651, 10.179, 4.438], [7.04, 8.512, 9.558], [10.551, 8.31, 0.903], [8.214, 4.69, 2.485], [8.124, 8.634, 1.141], [9.705, 2.291, 2.608], [5.31, 2.412, 4.34]], "N": [[8.12, 6.95, 9.538], [4.424, 10.598, 0.279], [4.203, 0.577, 5.49], [6.11, 5.229, 9.237], [8.532, 4.763, 8.136], [2.947, 5.762, 0.463], [10.081, 3.181, 6.727], [2.924, 6.454, 3.992], [4.039, 8.901, 3.599], [1.854, 3.506, 5.955], [4.535, 5.335, 7.033], [2.997, 9.721, 8.786], [5.692, 9.576, 8.77], [5.687, 2.999, 7.865], [1.835, 8.229, 0.974], [1.035, 1.085, 10.38], [1.223, 1.443, 7.574], [5.01, 7.568, 5.59], [1.331, 3.464, 8.832], [2.056, 7.198, 9.155], [6.905, 6.668, 7.136], [4.253, 8.009, 10.477], [0.272, 9.143, 8.672], [9.533, 5.861, 5.971], [0.12, 7.472, 4.195]], "P": [[7.404, 5.909, 8.518], [5.718, 6.141, 6.099], [0.966, 3.057, 7.261], [10.564, 5.976, 4.721], [8.953, 4.399, 6.597], [4.412, 5.433, 1.282], [8.217, 9.789, 5.84], [1.8, 1.823, 9.128], [4.968, 4.393, 8.384], [1.796, 8.626, 8.344], [4.374, 9.5, 9.728], [2.744, 7.335, 10.643], [3.56, 7.765, 4.728], [9.903, 4.137, 0.928], [7.316, 6.763, 2.454], [8.633, 1.272, 9.155]]}}, "structure_relaxed_by_dft": {"cubic_cell_side_angstrom": 10.658, "positions_angstrom": {"Cu": [[9.955, 10.186, 9.948], [3.479, 10.391, 6.957], [5.694, 7.298, 0.857], [5.85, 7.994, 3.288], [2.025, 8.419, 6.097], [9.966, 1.792, 0.253], [9.048, 3.576, 9.537], [0.921, 0.829, 3.39], [6.054, 3.367, 2.486], [3.987, 3.887, 5.705], [10.527, 4.443, 3.144], [9.631, 10.407, 2.015], [7.812, 0.302, 0.364], [3.12, 4.228, 9.68], [2.043, 3.19, 3.31], [8.159, 2.981, 4.382], [4.063, 4.877, 3.424], [5.255, 10.447, 3.871], [4.957, 1.72, 6.731], [6.042, 9.807, 1.542], [0.965, 0.294, 6.035], [9.881, 9.523, 6.947], [8.709, 6.037, 0.496], [1.572, 2.066, 1.318], [9.357, 7.675, 2.878], [2.014, 5.157, 4.977], [6.994, 3.224, 6.457], [7.225, 1.163, 2.821], [9.343, 0.569, 4.459], [1.537, 10.156, 0.439], [9.035, 1.361, 6.831], [2.768, 1.865, 5.296], [7.757, 2.724, 0.865], [1.393, 7.479, 2.698], [1.417, 4.674, 1.158], [5.414, 8.687, 6.997], [6.321, 4.661, 4.504], [5.557, 1.435, 1.009], [3.097, 6.288, 7.909], [8.464, 7.568, 6.37], [7.01, 0.043, 7.781], [6.504, 2.019, 9.356], [5.687, 3.948, 0.122], [3.398, 1.226, 2.733], [9.586, 7.91, 9.018], [3.789, 3.243, 1.519], [3.567, 9.58, 1.842], [0.078, 2.611, 4.831], [7.725, 9.542, 3.474], [0.239, 9.307, 4.436], [3.846, 1.77, 10.078], [6.976, 0.948, 5.326], [2.665, 10.126, 4.394], [6.996, 8.502, 9.469], [10.554, 8.32, 0.85], [8.122, 4.645, 2.519], [8.117, 8.594, 1.038], [9.615, 2.225, 2.605], [5.136, 2.254, 4.296]], "N": [[8.087, 6.934, 9.508], [4.415, 10.563, 0.24], [4.233, 0.598, 5.417], [6.108, 5.202, 9.242], [8.524, 4.768, 8.128], [2.887, 5.829, 0.511], [10.109, 3.229, 6.71], [2.94, 6.412, 3.892], [4.088, 8.819, 3.543], [1.931, 3.555, 5.99], [4.496, 5.316, 7.058], [2.959, 9.701, 8.742], [5.633, 9.56, 8.671], [5.647, 2.982, 7.894], [1.876, 8.305, 0.981], [1.069, 1.178, 10.336], [1.269, 1.483, 7.549], [5.022, 7.467, 5.519], [1.399, 3.508, 8.805], [1.973, 7.221, 9.14], [6.847, 6.625, 7.137], [4.23, 7.983, 10.379], [0.231, 9.16, 8.522], [9.528, 5.863, 5.995], [0.096, 7.431, 4.171]], "P": [[7.376, 5.88, 8.503], [5.685, 6.067, 6.102], [1.023, 3.093, 7.252], [10.541, 5.952, 4.729], [8.961, 4.408, 6.591], [4.357, 5.461, 1.299], [8.041, 9.702, 5.776], [1.863, 1.878, 9.095], [4.944, 4.388, 8.409], [1.762, 8.619, 8.269], [4.343, 9.485, 9.65], [2.712, 7.365, 10.591], [3.583, 7.699, 4.659], [9.876, 4.078, 0.99], [7.37, 6.734, 2.341], [8.597, 1.27, 9.109]]}}, "run_times": ["tight r²SCAN relaxation in our DFT code, 6 runs (100 atoms): 40 to 68 s each on 16 vCPUs (AMD EPYC).", "r²SCAN relaxations in our DFT code at a strain of each sign, 17 runs (100 atoms): 41 to 232 s each on 16 vCPUs (AMD EPYC, Intel Xeon)."]}